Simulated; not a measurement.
{"formula": "C8H13CuN5O7", "space_group": "P-1", "property": "electric field gradients and quadrupole couplings", "method": {"name": "r²SCAN+rVV10", "program": "dft", "known_error": "In our tests on 74 crystals, none a known magnet or with a U, 83 quadrupole couplings lay typically 10% from the measured ones, but small ones can be far off, and in four salts with nearly degenerate d orbitals Fe's Mössbauer splittings were mostly 1.6 to 3 times too large."}, "notes": ["The gradients are for atoms at rest. Vzz is the tensor's principal value of largest size. A coupling is the size of eQVzz/h, for the isotope's tabulated quadrupole moment Q (Stone, IAEA, INDC(NDS)-0833, 2021). A site's number counts its element's sites in the structure's order.", "The gradients are those of the magnetic state, whose order, uneven filling of the orbitals or slight distortion can give a site a gradient or an asymmetry that the structure's symmetry forbids. Where it makes a site's atoms differ, the largest is given. An NQR line leaves out the hyperfine field of that order, which would split it.", "Our tests had no ²H, and no ¹⁴N in a molecule. Where water or a CH₃, NH₃ or NH₄ group turns, a measured coupling is an average, and can be far smaller.", "The remaining notes are on the crystal's structure and ground state.", "r²SCAN binds monovalent Cu in oxides too weakly against divalent Cu and the metal, by about 0.1 eV for each Cu atom in our test against measurement. So it makes Cu₂O unstable against CuO and Cu, though the real one is stable.", "Without a U, the gap in r²SCAN+rVV10 of a compound with moments on an open d shell can be several times too narrow.", "r²SCAN+rVV10 can choose the wrong magnetic order, or give one to a crystal that really has none."], "caution": "Some of these results are doubtful; see the notes after them.", "values": {"sites": {"Cu": {"Vzz_1e21_V_per_m2": -14.8, "asymmetry": 0.12, "Vzz_axis": "at 90° to its shortest bond (to O)", "isotope": "63Cu", "quadrupole_coupling_size_MHz": 78.7, "highest_NQR_line_MHz": 39.5}, "C1": {"Vzz_1e21_V_per_m2": -2.54, "asymmetry": 0.68}, "C2": {"Vzz_1e21_V_per_m2": -3.06, "asymmetry": 0.46}, "C3": {"Vzz_1e21_V_per_m2": -1.77, "asymmetry": 0.13}, "C4": {"Vzz_1e21_V_per_m2": 3.99, "asymmetry": 0.4}, "C5": {"Vzz_1e21_V_per_m2": -1.31, "asymmetry": 0.82}, "C6": {"Vzz_1e21_V_per_m2": 3.45, "asymmetry": 0.8}, "C7": {"Vzz_1e21_V_per_m2": 3.84, "asymmetry": 0.33}, "C8": {"Vzz_1e21_V_per_m2": 0.75, "asymmetry": 0.93}, "O1": {"Vzz_1e21_V_per_m2": -10.4, "asymmetry": 0.99, "isotope": "17O", "quadrupole_coupling_size_MHz": 6.44, "highest_NQR_line_MHz": 1.71}, "O2": {"Vzz_1e21_V_per_m2": -12.6, "asymmetry": 0.53, "isotope": "17O", "quadrupole_coupling_size_MHz": 7.78, "highest_NQR_line_MHz": 2.22}, "O3": {"Vzz_1e21_V_per_m2": 10.6, "asymmetry": 0.81, "isotope": "17O", "quadrupole_coupling_size_MHz": 6.56, "highest_NQR_line_MHz": 1.79}, "O4": {"Vzz_1e21_V_per_m2": -11.7, "asymmetry": 0.66, "isotope": "17O", "quadrupole_coupling_size_MHz": 7.22, "highest_NQR_line_MHz": 2.02}, "O5": {"Vzz_1e21_V_per_m2": -10.9, "asymmetry": 0.93, "isotope": "17O", "quadrupole_coupling_size_MHz": 6.77, "highest_NQR_line_MHz": 1.81}, "O6": {"Vzz_1e21_V_per_m2": -12.5, "asymmetry": 0.6, "isotope": "17O", "quadrupole_coupling_size_MHz": 7.72, "highest_NQR_line_MHz": 2.18}, "O7": {"Vzz_1e21_V_per_m2": -13.8, "asymmetry": 0.84, "isotope": "17O", "quadrupole_coupling_size_MHz": 8.55, "highest_NQR_line_MHz": 2.32}, "N1": {"Vzz_1e21_V_per_m2": 9.02, "asymmetry": 0.87, "isotope": "14N", "quadrupole_coupling_size_MHz": 4.46, "highest_NQR_line_MHz": 4.32}, "N2": {"Vzz_1e21_V_per_m2": -5.53, "asymmetry": 0.7, "isotope": "14N", "quadrupole_coupling_size_MHz": 2.73, "highest_NQR_line_MHz": 2.53}, "N3": {"Vzz_1e21_V_per_m2": -6.17, "asymmetry": 0.56, "isotope": "14N", "quadrupole_coupling_size_MHz": 3.05, "highest_NQR_line_MHz": 2.71}, "N4": {"Vzz_1e21_V_per_m2": 4.42, "asymmetry": 0.55, "isotope": "14N", "quadrupole_coupling_size_MHz": 2.18, "highest_NQR_line_MHz": 1.94}, "N5": {"Vzz_1e21_V_per_m2": -6.33, "asymmetry": 0.61, "isotope": "14N", "quadrupole_coupling_size_MHz": 3.13, "highest_NQR_line_MHz": 2.83}, "H1": {"Vzz_1e21_V_per_m2": 3.21, "asymmetry": 0.09, "isotope": "2H", "quadrupole_coupling_size_MHz": 0.222, "highest_NQR_line_MHz": 0.172}, "H2": {"Vzz_1e21_V_per_m2": 2.83, "asymmetry": 0.12, "isotope": "2H", "quadrupole_coupling_size_MHz": 0.195, "highest_NQR_line_MHz": 0.152}, "H3": {"Vzz_1e21_V_per_m2": 2.9, "asymmetry": 0.06, "isotope": "2H", "quadrupole_coupling_size_MHz": 0.2, "highest_NQR_line_MHz": 0.153}, "H4": {"Vzz_1e21_V_per_m2": 2.76, "asymmetry": 0.07, "isotope": "2H", "quadrupole_coupling_size_MHz": 0.191, "highest_NQR_line_MHz": 0.146}, "H5": {"Vzz_1e21_V_per_m2": 2.85, "asymmetry": 0.15, "isotope": "2H", "quadrupole_coupling_size_MHz": 0.197, "highest_NQR_line_MHz": 0.155}, "H6": {"Vzz_1e21_V_per_m2": 2.81, "asymmetry": 0.2, "isotope": "2H", "quadrupole_coupling_size_MHz": 0.194, "highest_NQR_line_MHz": 0.155}, "H7": {"Vzz_1e21_V_per_m2": 3.12, "asymmetry": 0.13, "isotope": "2H", "quadrupole_coupling_size_MHz": 0.216, "highest_NQR_line_MHz": 0.169}, "H8": {"Vzz_1e21_V_per_m2": 2.84, "asymmetry": 0.08, "isotope": "2H", "quadrupole_coupling_size_MHz": 0.196, "highest_NQR_line_MHz": 0.151}, "H9": {"Vzz_1e21_V_per_m2": 2.94, "asymmetry": 0.16, "isotope": "2H", "quadrupole_coupling_size_MHz": 0.203, "highest_NQR_line_MHz": 0.16}, "H10": {"Vzz_1e21_V_per_m2": 2.69, "asymmetry": 0.07, "isotope": "2H", "quadrupole_coupling_size_MHz": 0.186, "highest_NQR_line_MHz": 0.143}, "H11": {"Vzz_1e21_V_per_m2": 3.06, "asymmetry": 0.13, "isotope": "2H", "quadrupole_coupling_size_MHz": 0.211, "highest_NQR_line_MHz": 0.165}, "H12": {"Vzz_1e21_V_per_m2": 2.61, "asymmetry": 0.02, "isotope": "2H", "quadrupole_coupling_size_MHz": 0.181, "highest_NQR_line_MHz": 0.137}, "H13": {"Vzz_1e21_V_per_m2": 4.14, "asymmetry": 0.11, "isotope": "2H", "quadrupole_coupling_size_MHz": 0.286, "highest_NQR_line_MHz": 0.222}}}, "structure": {"cell": {"a": 6.631, "b": 7.449, "c": 12.976, "alpha": 86.04, "beta": 80.95, "gamma": 72.18}, "sites": [["Cu", "2i", 0.2526, 0.1233, 0.33], ["C", "2i", 0.2322, 0.3618, 0.1343], ["C", "2i", 0.241, 0.1277, 0.9151], ["C", "2i", 0.2496, 0.0808, 0.1002], ["C", "2i", 0.2485, 0.4486, 0.441], ["C", "2i", 0.251, 0.9366, 0.9159], ["C", "2i", 0.2611, 0.8318, 0.0079], ["C", "2i", 0.2667, 0.1398, 0.5508], ["C", "2i", 0.3136, 0.3265, 0.5351], ["O", "2i", 0.112, 0.777, 0.6407], ["O", "2i", 0.1866, 0.6239, 0.4513], ["O", "2i", 0.2615, 0.0462, 0.4736], ["O", "2i", 0.2428, 0.0769, 0.6424], ["O", "2i", 0.2685, 0.3751, 0.3526], ["O", "2i", 0.3045, 0.8537, 0.3031], ["O", "2i", 0.3456, 0.5717, 0.781], ["N", "2i", 0.2297, 0.3725, 0.033], ["N", "2i", 0.2322, 0.2425, 0.8331], ["N", "2i", 0.24, 0.1931, 0.0113], ["N", "2i", 0.2459, 0.1896, 0.1797], ["N", "2i", 0.2607, 0.8998, 0.1015], ["H", "2i", 0.1457, 0.7278, 0.5694], ["H", "2i", 0.1631, 0.8901, 0.637], ["H", "2i", 0.2213, 0.4826, 0.1785], ["H", "2i", 0.2514, 0.4078, 0.6059], ["H", "2i", 0.2642, 0.3689, 0.8337], ["H", "2i", 0.2443, 0.1865, 0.7615], ["H", "2i", 0.2366, 0.7783, 0.3547], ["H", "2i", 0.257, 0.8699, 0.8437], ["H", "2i", 0.2798, 0.8341, 0.2319], ["H", "2i", 0.2714, 0.6838, 0.0061], ["H", "2i", 0.2532, 0.6414, 0.7296], ["H", "2i", 0.489, 0.2896, 0.5266], ["H", "2i", 0.4884, 0.5571, 0.7444]], "relaxed_in": "r²SCAN+rVV10", "starting_structure": "a measured one from the Crystallography Open Database"}, "ground_state": {"method": "r²SCAN+rVV10", "program": "dft", "energy_above_hull_meV_per_atom": 154, "magnetic_order": "ferromagnetic", "kind_of_order_is_decided_in_this_method": false}, "notes_on_the_results": {"notes": ["By Löwdin's projections, Cu's d orbitals hold 9.27 electrons, and dxy + dx²−y² − (dxz + dyz)/2 − dz² is −0.63, with z along the axis of Vzz. These counts move charge from anions to cations, so they compare only between sites with like neighbours, and to about 0.03 electron. A positive imbalance makes Vzz more positive, but uneven p orbitals, which aren't counted, often outweigh it.", "Where the asymmetry is near 1, Vzz's sign and axis say little.", "The remaining notes are on the crystal's structure and ground state.", "Its volume ends 6% smaller than in the measured structure from which it began. The calculation leaves out thermal and zero-point expansion.", "The magnetic order is undecided, since the lowest states are too close to rank with confidence."]}, "run_times": {"this_property": ["r²SCAN+rVV10 single point with electric field gradients (68 atoms, 80 k-points, spin-polarised): 2.9 min on 16 vCPUs (Intel Xeon).", "r²SCAN+rVV10 single point (68 atoms, 80 k-points, spin-polarised): 2.6 min on 16 vCPUs (Intel Xeon).", "Together these used 87 vCPU-minutes."]}}